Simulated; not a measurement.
{"formula": "NiGeF6", "space_group": "P-31c", "property": "band gap", "method": {"name": "HSE06, without phonons or spin–orbit coupling", "program": "dft", "known_error": "In our tests on 44 magnetic insulators of 3d metals, HSE06 missed the measured gap, mostly an edge of absorption, by 0.7 eV on average, and was usually too wide."}, "notes": ["HSE06's band edges were sought on its k-mesh, at points where the ground state's bands lie at or near their edges, and where its own levels pointed to a narrower gap. So a place that symmetry doesn't fix is usually taken from those bands, and is only rough.", "Excitations within a partly filled d shell can absorb light far below this gap.", "Coordinates of k are in the reciprocal axes of the conventional cell.", "The remaining notes are on the crystal's structure and ground state.", "r²SCAN+U can choose the wrong magnetic order, or give one to a crystal that really has none."], "caution": "The crystal's structure or ground state is in some doubt; see the notes after the results.", "values": {"band_gap_eV": 6.34, "gap_type": "indirect, but nearly direct", "valence_top_at": "M", "conduction_bottom_at": "near k = (0.33, 0.33, 0.13)", "least_direct_gap_eV": 6.36, "least_direct_gap_at": "near k = (0.33, 0.33, 0.13)", "sizes_of_the_largest_moments_within_atomic_spheres_μB": {"Ni": 1.78}}, "structure": {"cell": {"a": 4.785, "c": 8.95}, "sites": [["Ni", "2c", "1/3", "2/3", 0.25], ["Ge", "2b", 0, 0, 0], ["F", "12i", 0.011, 0.313, 0.1166]], "relaxed_in": "r²SCAN+U (U = 2.4 eV on Ni)", "starting_structure": "a calculated one from the Alexandria database"}, "ground_state": {"method": "r²SCAN+U", "program": "dft", "energy_above_hull_meV_per_atom": 15, "band_gap_eV": 5.26, "magnetic_order": "antiferromagnetic"}, "notes_on_the_results": {"notes": ["The remaining notes are on the crystal's structure and ground state.", "The crystal lies 15 meV per atom above another structure of this formula, one built by analogy with a form of NiSnF₆, in space group R-3."]}, "run_times": {"this_property": ["HSE06 single point with band energies (16 atoms, 48 k-points, bands at 5 k-points, spin-polarised): 74 s on 16 vCPUs (AMD EPYC)."]}}